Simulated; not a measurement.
{"fragment": "SiH3", "formula": "SiH3", "covered_by": "acac*, 3 in the cell, or 1.9 a nm²", "abbreviations": {"acac": "acetylacetonate, C5H7O2"}, "face": "Ru(0001)", "about": "Part of a network of reactions for the thermal atomic layer deposition of Ru on itself. The slab was cut from the crystal at rev-vdW-DF2's lattice (a = 2.711, c = 4.276 Å), and is 6.4 Å thick, with its lowest 50% of atoms held. In rev-vdW-DF2's tests of this slab with Cl, CO and an adatom, a finer k-mesh than the energies' moved an energy of adsorption by up to 0.01 eV (0.5%), a wider cell (where the site was the same) by 0.01 eV (0.6%), and more held layers by 0.07 eV (3.3%), where the percentages are of those energies' mean size.", "method": "Plane-wave PAW DFT in our DFT code. rev-vdW-DF2 made the structures and vibrations, from starts that learned potentials proposed, and r²SCAN+rVV10, optB88-vdW and RPBE are single points on those structures. optB88-vdW is close kin to rev-vdW-DF2, so their agreement shows little. RPBE has no dispersion, so it binds large fragments too weakly, to the slab and to each other. A star marks what is adsorbed. Energies are electronic, with no zero-point energy unless they say so. PET-MAD ran with D3 dispersion. The slab is Ru100, with its lowest 50 atoms held, in a cell of 1.59 nm² by 25 Å, with a dipole correction. Its k-mesh is 2×2 shifted for structures and 3×3 shifted for energies, which are extrapolated from a Gaussian smearing of 0.2 eV. Each energy had a search for lower electronic states. rev-vdW-DF2's also tested for a magnet, and the other methods have spin only where it found one. In a bond or a structure the slab's atoms are marked (s) and the layer's (l), and z is from the slab's highest atom under the layer alone. Atoms count as bonded within 1.22 times the sum of their covalent radii plus 0.1 Å, and hollows of different stacking aren't told apart. Wavenumbers are with the slab held still, so by the reduced mass the stretch of a bond to one of its atoms is too low, by up to about half where that atom is much the lighter. The layer is held still too, so the stretch of a heavy atom's bond to one of its light atoms can be several times too low. The layer's copies are spectators, and whatever the equation names is added to them. Every structure has that same count, which stay whole on the slab but are arranged anew, and its energy is taken against the layer alone, as its own search arranged it, which needn't be the lowest way. What is added can squeeze the spectators into the rest of a small cell, which can cost more than on a wide face at this coverage. Only a metal atom that is added, bare or in a complex, may bond to spectators, and not if one of its ligands is their like. Any other bond to one counts as another species, and so as another step. Whether such a layer would form, or last at a process's temperature, isn't tested here.", "the_layer_alone_in_rev-vdW-DF2": {"copies_by_their_bonds": {"C to 1 Ru (×2); C to 2 Ru; O to 2 Ru (×2)": 3}}, "known_errors": ["Against 9 binding energies of H, O and small molecules on Ru, Rh and Ir, derived from measurements, the mean absolute error was 0.33 eV (29% of the mean size) in rev-vdW-DF2, 0.49 (43%) in r²SCAN+rVV10, 0.33 (29%) in optB88-vdW and 0.29 (25%) in RPBE. In rev-vdW-DF2, all of them were too strong. RPBE's error is mostly that of NH₃ and two alkanes, which it binds too weakly or not at all. In rev-vdW-DF2, 7 differences between them of over 0.2 eV (0.61 on average) were 25% off, and 100% had the right sign. So rev-vdW-DF2 missed our pass mark (0.2 eV and 25%, with differences under 50% off and 85% right in sign). Trends between faces are barely tested. No measured case had a halogen, a precursor or a large ligand, or was on Mo or a compound.", "That check is of clean faces. Among spectators only two values were checked, water's binding among O on Ru and CO's barrier to burning among O on Rh (with 0.44 of a layer, against the measured 0.5), and the mean absolute error was 0.18 eV (20% of the mean size) in rev-vdW-DF2, 0.33 (37%) in r²SCAN+rVV10, 0.18 (21%) in optB88-vdW and 0.27 (30%) in RPBE. These are too few for a pass.", "A lower arrangement may exist. A fragment that is no step's reactant has seldom had such a start.", "Of 161 random states and tops on covered faces, a search twice as long from another seed found one lower by over 0.1 eV for 29 (18%), by 1.12 eV at most, and only a higher one for 25. It found one for 1 of the 2 that had none.", "In 14 random cases with no spin in the narrower cells, VASP's r²SCAN+rVV10 gave the saddles' heights over their two ends within 0.008 eV of this program's on average (1.0% of their mean size), and 0.04 eV at worst."], "search": "The learned potential PET-MAD relaxed 56 starts, and then 32 changes to the lowest. Some were set aside, as it broke up (8 starts); it bonded to a spectator (1 start). Another learned potential relaxed the lowest again. DFT relaxed 4 of the proposed structures.", "reaction": "SiH4(g) → SiH3* + 0.5 H2(g)", "its_energy_eV": {"covered": {"rev-vdW-DF2": -2.33, "r²SCAN+rVV10": -2.74, "optB88-vdW": -2.17, "RPBE": -1.5, "range": "1.24 eV, 57% of their mean size (0.57 eV without RPBE)", "signs": "agree"}, "clean": {"rev-vdW-DF2": -2.6, "r²SCAN+rVV10": -2.98, "optB88-vdW": -2.37, "RPBE": -1.96}}, "rise_from_the_clean_face_eV": {"rev-vdW-DF2": 0.27, "r²SCAN+rVV10": 0.24, "optB88-vdW": 0.2, "RPBE": 0.45, "range": "0.25 eV, 86% of their mean size (0.07 eV without RPBE)", "signs": "agree"}, "in_rev-vdW-DF2": {"bonded": "Si to 3 Ru; H to 1 Ru (×2)", "bonded_on_the_clean_face": "Si to 3 Ru; H to 1 Ru (×2)", "bonds_to_the_slab_Å": {"Si1–Ru(s)": [2.34, 2.36, 2.39], "H3–Ru(s)": [1.67], "H4–Ru(s)": [1.68]}, "own_bonds_Å": {"Si1–H2": 1.5, "Si1–H4": 1.87}, "bader_charge_e": 0.15, "bader_charges_e": {"Si1": 1.33, "H2": -0.64, "H3": -0.24, "H4": -0.3}, "work_function_eV": {"the_layer_alone": 4.08, "with_it": 3.95}, "wavenumbers_cm-1": "178 207 282 333 371 399 495 610 713 1750 1785 2085", "to_the_nearest_spectators_Å": ["H4–H(l) 2.21", "H3–H(l) 2.57", "H4–H(l) 2.70"], "structure_Å": "Si1 0.00 0.00 1.65; H2 -0.04 0.01 3.15; H3 -1.80 -0.84 1.61; H4 -0.04 1.87 1.63; Ru(s) 1.37 -0.78 -0.08; Ru(s) -0.03 1.68 -0.04; Ru(s) -1.48 -0.78 -0.03; H(l) -1.41 2.77 3.13; H(l) -3.42 0.07 3.38; H(l) 2.39 2.56 2.58"}, "notes": ["Some of the clean face's values are from a cell of another width."], "run_times": ["a search for a fragment's layers with the learned potential PET-MAD (226 atoms): 8,138 s on 16 vCPUs (AMD EPYC).", "anneals by molecular dynamics, and relaxations with a learned potential, and not DFT (142 atoms): 126 s on one shared H100.", "relaxations with a learned potential, and not DFT, 2 runs (142 to 146 atoms): 2 s each on one shared H100.", "rev-vdW-DF2 relaxation of a slab in our DFT code, 8 runs (142 to 146 atoms): 191 to 696 s each on 16 vCPUs (AMD EPYC, Intel Xeon).", "rev-vdW-DF2 single point on a slab in our DFT code, with a search for lower electronic states, 4 runs (142 to 146 atoms): 81 to 1,319 s each on 16 vCPUs (AMD EPYC, Intel Xeon).", "a search for a fragment's poses with the learned potential PET-MAD (104 atoms): 144 s on 16 vCPUs (Intel Xeon).", "a search for a fragment's poses among spectators with the learned potential PET-MAD (146 atoms): 629 s on 16 vCPUs (Intel Xeon).", "r²SCAN+rVV10 single point on a slab in our DFT code, with a search for lower electronic states, 2 runs (142 to 146 atoms): 371 to 417 s each on 16 vCPUs (AMD EPYC).", "optB88-vdW single point on a slab in our DFT code, with a search for lower electronic states, 2 runs (142 to 146 atoms): 131 to 172 s each on 16 vCPUs (AMD EPYC).", "RPBE single point on a slab in our DFT code, with a search for lower electronic states, 2 runs (142 to 146 atoms): 114 to 133 s each on 16 vCPUs (AMD EPYC).", "rev-vdW-DF2 force constants of an adsorbate by finite differences in our DFT code (146 atoms): 1,754 s on 16 vCPUs (Intel Xeon)."]}